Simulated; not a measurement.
{"formula": "K6NbTlAs4", "space_group": "Pnma", "property": "effective masses", "method": {"name": "r²SCAN+rVV10 without spin–orbit coupling or phonons, as the bare bands' conductivity masses, averaged over each edge's carriers at 300 K", "program": "The DFT code and BoltzTraP2 26.3.1", "known_error": "We have no test on bands as narrow as its holes', whose masses depend strongly on the functional, and whose real carriers often hop as small polarons, while in our tests the electrons' masses of 12 semiconductors were 8% off HSE06's."}, "notes": ["A carrier's mass is the harmonic mean over directions.", "The distance to the next band is the least at one k-point, among the states within 0.1 eV of the edge.", "Spin–orbit coupling on its heavy atoms can change the masses markedly.", "Spin–orbit coupling splits a degenerate valence top, and can make the holes' density-of-states mass lighter.", "Coordinates of k are in the reciprocal axes of the conventional cell.", "The remaining notes are on the crystal's structure and ground state.", "The gap in r²SCAN+rVV10 is typically 20 to 30% too narrow, by our tests."], "caution": "Some of these results are doubtful; see the notes after them.", "values": {"electron_mass_mₑ": 1.5, "electron_masses_by_direction_mₑ": {"along a": 1.1, "along c": 1.6, "along b": 2.4}, "electron_density_of_states_mass_mₑ": 2.3, "effective_density_of_conduction_states_at_300_K_per_cm3": 8.7e+19, "conduction_bottom_at": "near k = (0, 0, 0.23)", "distance_to_the_next_conduction_band_eV": 0.0, "hole_mass_mₑ": 4.4, "hole_masses_by_direction_mₑ": {"along c": 2.0, "along a": 8.4, "along b": 17}, "hole_density_of_states_mass_mₑ": 8.9, "effective_density_of_valence_states_at_300_K_per_cm3": 6.7e+20, "valence_top_at": "near k = (0, 0.5, 0.43)", "distance_to_the_next_valence_band_eV": 0.0}, "structure": {"cell": {"a": 18.87, "b": 10.43, "c": 7.497}, "sites": [["K", "4c", 0.0035, 0.25, 0.0682], ["K", "4c", 0.1555, 0.25, 0.297], ["K", "8d", 0.0783, 0.0242, 0.7181], ["K", "8d", 0.242, 0.5409, 0.4888], ["Nb", "4c", 0.3317, 0.25, 0.5992], ["Tl", "4c", 0.4487, 0.25, 0.9491], ["As", "4c", 0.2062, 0.25, 0.7004], ["As", "4c", 0.3321, 0.25, 0.2711], ["As", "8d", 0.101, 0.5553, 0.2086]], "relaxed_in": "r²SCAN+rVV10", "starting_structure": "a measured one from the Crystallography Open Database"}, "ground_state": {"method": "r²SCAN+rVV10", "program": "dft", "energy_above_hull_meV_per_atom": 0, "magnetic_order": "none"}, "notes_on_the_results": {"notes": ["Two bands meet at the valence top, to within 5 meV.", "A check of the slopes at some points suggests that the interpolation makes the holes about 9% too heavy."]}, "run_times": {"this_property": ["r²SCAN+rVV10 single point with band energies, 7 runs (48 atoms, 8 k-points): from 23 s (bands at 15 k-points) to 8.3 min (bands at 320 k-points) on 16 vCPUs (Intel Xeon), summing to 29 min.", "BoltzTraP2, band interpolation and Boltzmann transport (48 atoms, 22 bands, 457 irreducible k-points): 7 s on 4 vCPUs (AMD EPYC).", "Together these used 7.8 vCPU-hours."]}}